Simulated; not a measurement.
{"formula": "BaZn2V2O8", "space_group": "P-3", "property": "surface energy and band edges", "of": {"face": "(1 0 -1 0)", "termination": "half a plane of Ba, with O at 0.09 Å beneath it as cut"}, "method": {"name": "r²SCAN on a slab, with HSE06 for the band edges that are marked so", "program": "dft", "known_error": "In our tests on ten faces, ionisation energies were on average 0.4 eV off in HSE06 and 0.8 in r²SCAN, and up to 1.1 and 1.7 too low (MgO), and seven faces' affinities 0.3 and 0.4 eV off on average, and up to 0.9 and 1.2; the surface energy is untested."}, "notes": ["The band edges are the crystal's own, and leave out the face's states in the gap.", "The cut leaves half of one plane on each side, and a face that ends in a whole plane can have very different values.", "The cut breaks 6.6 Ba–O (2.73 Å) and 4.4 Zn–O (1.94 Å) bonds per nm², for the two new faces together.", "The slab is bare and stoichiometric. A learned potential (PET-OMat) chose its cut and starting positions, from which r²SCAN relaxed it, with its middle held. A reconstruction may have been missed.", "The remaining notes are on the crystal's structure and ground state.", "In our tests on thirteen oxides of pentavalent V, the gap in r²SCAN was from 13% narrower than the measured one to 30% wider, and more often wider."], "structure": {"cell": {"a": 5.553, "c": 8.146}, "sites": [["Ba", "1a", 0, 0, 0], ["Zn", "2d", "1/3", "2/3", 0.2915], ["V", "2d", "1/3", "2/3", 0.7284], ["O", "2d", "1/3", "2/3", 0.524], ["O", "6g", 0.0187, 0.4066, 0.8026]], "relaxed_in": "r²SCAN", "starting_structure": "a calculated one, made by putting other elements into a structure from the Materials Project or the Crystallography Open Database and relaxing it with the learned potential PET-OMat", "slab": {"atoms": 130, "thickness_A": 24.0, "surface_cell": {"a": 8.15, "b": 11.11, "gamma": 90.0}}}, "values": {"surface_energy_J_per_m2": 0.65, "ionisation_energy_eV": 6.73, "electron_affinity_eV": 2.7, "ionisation_energy_hse06_eV": 7.54, "electron_affinity_hse06_eV": 2.22, "gap_at_face_eV": 3.46, "filled_surface_states_above_valence_top_eV": 0.33, "empty_surface_states_below_conduction_bottom_eV": 0.24, "tensile_surface_stress_averaged_over_directions_N_per_m": 0.1, "outer_atoms_move_out_from_slab_middle_A": {"Ba": -0.35}}, "ground_state": {"method": "r²SCAN", "program": "dft", "energy_above_hull_meV_per_atom": 1, "magnetic_order": "none"}, "run_times": {"this_property": ["The learned potential PET-OMat, first guess at the structure, which DFT may not use (13 atoms): 8 s on 4 vCPUs (AMD EPYC).", "The learned potential PET-OMat, screening and relaxations of candidate slabs, 3 runs (at most 128 atoms): from 98 s (1 face) to 12 min (13 faces) on 16 vCPUs (AMD EPYC), summing to 20 min.", "r²SCAN relaxation in a fixed cell, 8 runs (cell with vacuum): from 13 s (39 atoms, 6 k-points, 6 steps) to 2.4 min (130 atoms, 4 k-points, 8 steps) on 16 vCPUs, summing to 5.5 min.", "r²SCAN single point, 12 runs: from 5 s (39 atoms, 16 k-points, cell with vacuum) to 2.7 min (130 atoms, 6 k-points, cell with vacuum) on 16 vCPUs, summing to 7.4 min.", "r²SCAN single point, 4 runs: from 15 s (13 atoms, 48 k-points) to 26 s (13 atoms, 72 k-points) on 4 vCPUs (Intel Xeon), summing to 84 s.", "r²SCAN single point with band energies, 4 runs (cell with vacuum): from 35 s (39 atoms, 16 k-points, bands at 14 k-points) to 5.1 min (130 atoms, 6 k-points, bands at 17 k-points) on 16 vCPUs (Intel Xeon), summing to 8.8 min.", "r²SCAN single point with band energies, 2 runs (13 atoms, bands at 1 k-point): 6 s (24 k-points) and 6 s (36 k-points) on 4 vCPUs (Intel Xeon).", "HSE06 single point with band energies (13 atoms, 24 k-points, bands at 1 k-point): 12 s on 16 vCPUs (AMD EPYC).", "HSE06 single point, 4 runs (cell with vacuum): from 36 s (26 atoms, 9 k-points) to 4.0 min (78 atoms, 4 k-points) on 16 vCPUs, summing to 8.6 min.", "Together these used 14 vCPU-hours.", "These runs were for 4 cuts of its faces together."]}}